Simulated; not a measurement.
{"property": "how strain changes a hop's barrier", "host": "silicon", "formula": "Si", "defect": "In on a site of Si paired with a vacancy of Si", "symbol": "In_Si–v_Si", "method": "Plane-wave PAW DFT, in a supercell of 256 sites with one k-point away from Γ, Gaussian smearing of 0.01 eV and no symmetry, at 0 K and without vibrations, dispersion or spin–orbit coupling. The starts are the lowest form and the highest saddle of the lowest path for long-range travel that a search with elastic bands had found in r²SCAN, without strain and with an older build. That path keeps the vacancy within 4.6 Å of the guest. r²SCAN relaxed the atoms to 0.005 eV/Å without strain, and to 0.01 at each strain of the series. The saddle, to twice those forces, came from a minimum-mode search that tested its curvature and order once but not its ends, and was mostly followed by relaxations across that mode and our own Newton steps along it. HSE06 and PBEsol each moved the atoms again, without strain. Each method has its own lattice and elastic constants, and its cutoff's middle is 450 eV in r²SCAN, 390 eV in HSE06 and 390 eV in PBEsol. Each relaxed cell was searched for lower electronic states, with an open shell's net spin held. A strained one starts from the unstrained structure and magnetic order, so another form may come lower under strain. Dipoles come from the stress less the perfect supercell's, averaged over the defect's own symmetry.", "known_error": "This kind missed its check against measurements. The main methods missed five measured migration volumes, all small, by 93% of their mean size on average. Only one was in a host with a gap, germanium, where r²SCAN has the right sign but over twice the size. No saddle's anisotropy was checked. A migration volume can depend on the supercell's size, mostly in oxides and Ge. In r²SCAN a larger supercell changed 13 of 77 migration volumes by over 10% and 0.5 Å³, with a median of 19% among those. Ten of them were among the 32 in oxides, and two among the five in Ge.", "definitions": "Strain and stress are positive in tension. The conventional cell's a lies along x and its b in the plane of x and y, and tensors are listed as xx, yy, zz, yz, xz and xy. The elastic dipole is minus the formation energy's slope in the strain, with the atoms' chemical potentials fixed. The relaxation volume is that energy's slope in the pressure, where 1 Å³ is 6.24 meV/GPa. It's the crystal's change of volume at a fixed number of sites. An atom's listed neighbours are only its nearest, and may leave out bonds that are over about a tenth longer. So these volumes and the series leave out the new site that a vacancy's atom may take elsewhere, which its formation volume and enthalpy would include. The barrier is the saddle's energy over the lowest form's, which needn't lie beside it, and leaves out the defect's formation. The migration dipole is the saddle's less the mean over the lowest form's orientations, and a positive migration volume means that pressure raises the barrier. Under biaxial strain the crystal is a film on the named plane with a free face, and under uniaxial stress a bar along the named direction with free sides, both by linear elasticity. Slopes are for the printed orientation under each equivalent plane or direction. The series takes at each sign the one that lowers the energy most, as if the defect could turn, and does so for the form and the saddle separately, so it gives the easiest copy of this hop, which needn't be enough for long-range travel. The barrier's slopes hold only while a strain splits the lowest form's orientations by less than kT.", "notes": ["This charge needn't be the stable one at a given Fermi level."], "host_crystal": {"space_group": "Fd-3m", "a_b_c_Å": {"r²SCAN": [5.444, 5.444, 5.444], "HSE06": [5.439, 5.439, 5.439], "PBEsol": [5.432, 5.432, 5.432]}, "volume_per_atom_Å3": {"r²SCAN": 20.17, "HSE06": 20.11, "PBEsol": 20.04}, "bulk_modulus_GPa": {"r²SCAN": 97, "HSE06": 98, "PBEsol": 94}, "elastic_constants_in_r²SCAN_GPa": {"C11": 168, "C12": 61, "C44": 81}, "band_gap_eV": {"r²SCAN": 0.77, "HSE06": 1.14, "PBEsol": 0.47}, "gap_under_pressure_meV_per_GPa": {"r²SCAN": -17.7, "HSE06": -17.8, "PBEsol": -18.8}}, "lowest_form": {"charge": 0, "net_spin_μB": 1, "structure_in_r²SCAN": {"point_group_within_0.04_Å": "2/m", "in_words": "One In lies between the sites, with 6 Si at 2.85 to 2.87 Å. A site of Si, which in the perfect crystal has 4 neighbours at a mean 2.36 Å, is empty, with 3 Si at 2.28 to 2.30 Å from its middle. A second has the same distances. The largest moments, in μB, are 0.12 on Si, 0.12 on Si, 0.12 on Si and 0.12 on Si.", "nearest_atoms_Å": ["In 0.00 0.00 0.00", "Si 1.96 -1.93 0.73", "Si 0.73 1.93 1.96", "Si -0.73 -1.93 -1.96", "Si -1.96 1.93 -0.73", "Si -1.96 -0.74 1.96", "Si 1.96 0.74 -1.96"]}, "Bader_charges_and_volumes_in_r²SCAN": "In +0.38 e and 23.3 Å³", "elastic_dipole_eV": {"r²SCAN": [-6.4, -8.0, -6.4, -3.6, 7.1, 3.6], "HSE06": [-6.8, -8.4, -6.8, -3.7, 7.2, 3.7], "PBEsol": [-7.7, -9.0, -7.7, -3.0, 6.1, 3.0]}, "relaxation_volume_Å3": {"r²SCAN": -11.5, "HSE06": -12.0, "PBEsol": -13.9}}, "saddle": {"charge": 0, "net_spin_μB": 1, "structure_in_r²SCAN": {"point_group_within_0.04_Å": "1", "in_words": "One In has 4 Si at 2.52 to 2.58 Å, and lies on a site of Si, which in the perfect crystal has 4 neighbours at a mean 2.36 Å. A site of Si, which in the perfect crystal has 4 neighbours at a mean 2.36 Å, is empty, with 1 Si at 1.43 Å, 2 Si at 2.15 to 2.17 Å and 1 Si at 2.35 Å from its middle. The host's other largest moves are Si by 0.99 Å and Si by 0.38 Å. The largest moments, in μB, are 0.39 on Si.", "nearest_atoms_Å": ["In 0.68 0.67 2.04", "Si -0.07 -1.58 -1.14", "Si -1.83 -2.06 -3.20", "Si -1.89 0.51 -0.68", "Si 0.71 0.68 -3.39", "Si -0.79 -0.78 3.49", "Si -0.74 2.12 0.56", "Si 2.17 2.13 3.49", "Si 1.95 -0.79 0.34"]}, "Bader_charges_and_volumes_in_r²SCAN": "In +0.29 e and 23.6 Å³", "elastic_dipole_eV": {"r²SCAN": [-6.9, -7.3, -6.1, -2.1, -7.3, 7.6], "HSE06": [-7.4, -6.5, -5.6, -2.7, -7.6, 7.8], "PBEsol": [-9.1, -7.4, -9.7, -0.3, -4.8, 5.7]}, "relaxation_volume_Å3": {"r²SCAN": -11.2, "HSE06": -10.6, "PBEsol": -14.9}}, "hop": {"largest_moves_between_its_ends": "Si by (1.4, -1.4, 1.4) Å, Si by (1.5, 1.2, 1.2) Å and In by (-0.7, 0.7, 0.7) Å", "barrier_eV": {"r²SCAN": 2.3, "HSE06": 2.38, "PBEsol": 1.99}, "migration_dipole_eV": {"r²SCAN": [0.0, -0.4, 0.9, -2.1, -7.3, 7.6], "HSE06": [0.0, 0.9, 1.8, -2.7, -7.6, 7.8], "PBEsol": [-1.0, 0.7, -1.6, -0.3, -4.8, 5.7]}, "migration_volume_Å3": {"r²SCAN": 0.3, "HSE06": 1.4, "PBEsol": -1.1}, "slopes_of_the_barrier": {"meV_per_%_of_biaxial_strain": {"(0 0 1)": {"r²SCAN": 10, "HSE06": 5, "PBEsol": -11}, "(0 1 0)": {"r²SCAN": -12, "HSE06": -11, "PBEsol": 32}, "(1 0 0)": {"r²SCAN": -5, "HSE06": -27, "PBEsol": 1}}, "meV_per_%_of_strain_under_uniaxial_stress": {"[1 1 0]": {"r²SCAN": -76, "HSE06": -81, "PBEsol": -66}, "[1 -1 0]": {"r²SCAN": 85, "HSE06": 85, "PBEsol": 56}, "[1 0 -1]": {"r²SCAN": -83, "HSE06": -85, "PBEsol": -36}, "[0 1 1]": {"r²SCAN": 20, "HSE06": 16, "PBEsol": 4}, "[1 0 1]": {"r²SCAN": 73, "HSE06": 75, "PBEsol": 66}, "[0 1 -1]": {"r²SCAN": -24, "HSE06": -41, "PBEsol": -3}}}, "classical_rates_with_an_assumed_prefactor_of_1e13_per_s": {"at_400_°C": {"log10_of_hops_per_s": {"r²SCAN": -4.2, "HSE06": -4.8, "PBEsol": -1.9}, "factor_at_1_GPa_of_pressure": {"r²SCAN": 0.97, "HSE06": 0.86, "PBEsol": 1.1}, "range_of_the_methods_in_decades": 2.9}, "at_1000_°C": {"log10_of_hops_per_s": {"r²SCAN": 3.9, "HSE06": 3.6, "PBEsol": 5.1}, "factor_at_1_GPa_of_pressure": {"r²SCAN": 0.98, "HSE06": 0.92, "PBEsol": 1.1}, "range_of_the_methods_in_decades": 1.5}}}, "agreement_of_the_methods": "Each of the defect's volumes and slopes has 3 methods. Of the 12 that aren't close to zero, they differ on the sign of 4 (the migration volume, the biaxial slope for the barrier on (0 0 1), the biaxial slope for the barrier on (0 1 0) and the biaxial slope for the barrier on (1 0 0)), and their range is a median 69% of the largest size.", "series_in_r²SCAN": {"hydrostatic_pressure": {"volume_change_%": [-1.5, 0.0, 1.5], "pressure_GPa": [1.5, 0.0, -1.4], "lowest_form": {"change_in_formation_energy_meV": [-112, 0, 97], "mean_distance_from_In_to_its_6_nearest_Si_Å": [2.831, 2.857, 2.882], "mean_distance_from_an_empty_site_of_Si_to_its_neighbours_less_any_that_has_left_its_site_Å": [2.264, 2.288, 2.312]}, "saddle": {"change_in_formation_energy_meV": [-108, 0, 93], "mean_distance_from_In_to_its_4_nearest_Si_Å": [2.523, 2.538, 2.552], "mean_distance_from_an_empty_site_of_Si_to_its_neighbours_Å": [2.02, 2.023, 2.033]}, "barrier_eV": [2.306, 2.302, 2.298]}, "biaxial_strain_on_(0 0 1)_unless_another_is_named": {"strain_%": [-2.0, -1.0, 0.0, 1.0, 2.0], "stress_GPa": [-3.91, -1.9, 0.0, 1.78, 3.46], "volume_change_per_unit_strain": 1.27, "lowest_form": {"plane": ["(0 0 1)", "(0 0 1)", null, "(0 1 0)", "(0 1 0)"], "change_in_formation_energy_meV": [-297, -126, 0, 57, 89], "mean_distance_from_In_to_its_6_nearest_Si_Å": [2.814, 2.835, 2.857, 2.878, 2.9], "mean_distance_from_an_empty_site_of_Si_to_its_neighbours_less_any_that_has_left_its_site_Å": [2.245, 2.266, 2.288, 2.307, 2.328]}, "saddle": {"plane": ["(0 0 1)", "(0 0 1)", null, "(0 1 0)", "(0 1 0)"], "change_in_formation_energy_meV": [-328, -128, 0, 52, 62], "mean_distance_from_In_to_its_4_nearest_Si_Å": [2.525, 2.53, 2.538, 2.547, 2.558], "mean_distance_from_an_empty_site_of_Si_to_its_neighbours_Å": [1.933, 1.999, 2.023, 2.045, 2.055]}, "barrier_eV": [2.271, 2.3, 2.302, 2.297, 2.275]}, "uniaxial_stress_along_[1 1 0]_unless_another_is_named": {"strain_%": [-1.0, 0.0, 1.0], "stress_GPa": [-1.76, 0.0, 1.69], "volume_change_per_unit_strain": 0.59, "lowest_form": {"direction": ["[1 0 -1]", null, "[1 0 1]"], "change_in_formation_energy_meV": [-114, 0, -47], "mean_distance_from_In_to_its_6_nearest_Si_Å": [2.845, 2.857, 2.865], "mean_distance_from_an_empty_site_of_Si_to_its_neighbours_less_any_that_has_left_its_site_Å": [2.283, 2.288, 2.301]}, "saddle": {"direction": ["[1 -1 0]", null, "[1 0 -1]"], "change_in_formation_energy_meV": [-137, 0, -54], "mean_distance_from_In_to_its_4_nearest_Si_Å": [2.536, 2.538, 2.544], "mean_distance_from_an_empty_site_of_Si_to_its_neighbours_Å": [2.019, 2.023, 2.041]}, "barrier_eV": [2.279, 2.302, 2.294]}}, "run_times": ["r²SCAN relaxation and search for lower states of the perfect supercell, in the DFT code (256 atoms): 158 s on 16 vCPUs (AMD EPYC).", "r²SCAN relaxation and search for lower states, in the DFT code (255 atoms): 1,711 s on 16 vCPUs (AMD EPYC).", "r²SCAN relaxations and searches for lower states under strain of the perfect supercell, in the DFT code, 6 runs (256 atoms): 170 to 340 s each on 16 vCPUs (AMD EPYC).", "r²SCAN relaxations and searches for lower states under strain, in the DFT code (255 atoms): 2,515 s on 16 vCPUs (AMD EPYC).", "r²SCAN saddle search and search for lower states, in the DFT code (255 atoms): 2,098 s on 16 vCPUs (AMD EPYC).", "r²SCAN saddle searches and searches for lower states under strain, in the DFT code (255 atoms): 8,008 s on 16 vCPUs (AMD EPYC).", "HSE06 relaxation and search for lower states of the perfect supercell, in the DFT code (256 atoms): 30 s on one H200.", "HSE06 relaxation and search for lower states, in the DFT code (255 atoms): 55 s on one H200.", "HSE06 saddle search and search for lower states, in the DFT code (255 atoms): 178 s on one H200.", "PBEsol relaxation and search for lower states of the perfect supercell, in the DFT code (256 atoms): 60 s on 16 vCPUs (AMD EPYC).", "PBEsol relaxation and search for lower states, in the DFT code (255 atoms): 323 s on 16 vCPUs (AMD EPYC).", "PBEsol saddle search and search for lower states, in the DFT code (255 atoms): 934 s on 16 vCPUs (AMD EPYC)."]}